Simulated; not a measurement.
{"material": "amorphous Si₅₄H₄₆ at 1.704 g/cm³", "nominal_atomic_percent": {"H": 46.0, "Si": 54.0}, "how_its_cells_were_made": "Learned potentials (NEPs) cooled 6 melts of about 148 atoms (starting temperature 2200 to 2500 K) at 5.1 to 21 K/ps, at the stated density. Of several coolings of each, the amorphous one of lowest energy was annealed by the learned potential PET-MAD. The amorphous ones were 6 from NEP89. VASP, in r²SCAN+rVV10 without spin, then relaxed each glass's atoms at 0 K. Springs hindered gas molecules from forming while it was hot. The density is an input. So fast a quench leaves far more dangling bonds than a real film has, and the composition may really crystallise or unmix.", "cell": "Number 4 of 6. One cell's values scatter about the glass's.", "atoms_in_the_cell": {"H": 68, "Si": 79}, "structure": {"method": "A learned potential's quench, last relaxed in r²SCAN+rVV10 by our DFT code.", "cubic_cell_side_angstrom": 13.063, "positions_angstrom": {"H": [[5.38, 4.08, 12.68], [1.59, 8.96, 12.1], [0.34, 3.1, 9.76], [3.38, 5.11, 0.5], [6.0, 5.78, 3.82], [1.25, 0.69, 7.04], [2.65, 12.89, 2.38], [11.4, 3.14, 11.9], [10.81, 5.19, 10.54], [5.95, 8.51, 6.84], [2.06, 6.55, 1.6], [4.98, 8.19, 4.74], [7.33, 7.54, 4.45], [3.33, 6.68, 3.8], [4.48, 7.84, 2.18], [8.64, 8.73, 7.03], [9.52, 6.7, 8.12], [8.32, 10.97, 3.53], [5.45, 3.05, 10.51], [5.81, 11.99, 5.8], [4.08, 12.22, 4.14], [12.12, 5.78, 12.96], [0.19, 5.2, 10.39], [6.54, 8.83, 3.06], [11.8, 3.13, 6.85], [3.63, 1.17, 7.7], [2.62, 12.33, 8.82], [2.84, 1.85, 12.97], [1.87, 9.34, 9.28], [1.8, 4.71, 5.91], [12.92, 4.09, 3.5], [11.59, 6.46, 3.92], [5.64, 2.64, 5.89], [11.18, 3.12, 9.4], [8.93, 3.78, 10.14], [3.7, 1.89, 4.75], [3.64, 7.91, 12.37], [4.52, 9.94, 11.41], [7.88, 5.04, 0.07], [4.54, 4.91, 2.13], [9.15, 8.74, 9.51], [10.55, 4.7, 0.27], [4.33, 4.02, 9.08], [2.89, 9.69, 2.73], [3.17, 4.66, 11.17], [3.78, 10.01, 8.0], [4.82, 5.92, 12.04], [3.75, 12.03, 6.71], [7.11, 8.89, 10.7], [4.31, 4.16, 5.47], [1.45, 5.87, 12.32], [6.83, 4.61, 8.34], [0.64, 11.14, 12.41], [7.26, 2.09, 7.57], [4.03, 2.52, 1.98], [3.61, 0.87, 11.06], [1.58, 2.64, 5.6], [0.26, 10.49, 7.89], [6.77, 5.04, 10.89], [1.48, 6.99, 9.53], [2.53, 3.7, 3.63], [11.66, 8.97, 8.21], [2.31, 1.79, 9.77], [12.46, 9.43, 10.71], [2.21, 4.99, 8.53], [9.89, 10.02, 3.41], [6.36, 0.93, 9.12], [9.05, 6.71, 10.7]], "Si": [[8.76, 7.15, 4.55], [10.47, 11.12, 5.87], [3.9, 10.97, 12.31], [13.02, 0.13, 6.55], [11.69, 8.28, 6.88], [11.03, 10.03, 2.45], [6.33, 7.62, 7.98], [12.72, 0.24, 10.9], [6.78, 5.49, 7.13], [8.84, 11.29, 12.88], [8.46, 3.05, 4.71], [6.68, 7.96, 0.03], [8.74, 2.5, 1.33], [3.77, 12.78, 7.99], [12.72, 12.69, 4.28], [13.02, 10.5, 3.58], [10.58, 1.92, 4.28], [6.99, 12.05, 1.07], [0.98, 5.94, 5.92], [0.18, 1.81, 1.35], [2.44, 4.78, 12.47], [6.94, 1.97, 6.12], [11.17, 12.31, 9.46], [7.81, 12.36, 3.3], [12.12, 11.32, 7.6], [7.03, 12.8, 5.5], [12.31, 7.24, 0.15], [10.11, 5.41, 7.59], [1.04, 2.03, 10.51], [9.71, 8.03, 10.91], [1.55, 9.65, 2.07], [1.25, 0.76, 3.11], [1.59, 2.64, 12.72], [7.42, 6.05, 1.08], [7.76, 2.2, 12.25], [12.04, 0.28, 0.08], [3.68, 5.2, 8.45], [7.0, 2.95, 2.82], [8.73, 12.2, 7.03], [10.22, 4.23, 9.56], [11.02, 1.71, 11.67], [0.88, 7.41, 1.89], [13.02, 6.88, 4.02], [0.1, 6.45, 9.6], [12.32, 6.11, 7.44], [9.34, 6.42, 2.38], [4.41, 7.27, 9.33], [5.6, 8.78, 1.91], [4.85, 7.35, 11.69], [6.07, 0.84, 0.03], [7.53, 9.08, 9.29], [5.71, 12.66, 9.34], [11.3, 1.74, 6.56], [9.15, 11.99, 10.67], [8.64, 5.15, 5.79], [2.94, 8.84, 8.37], [3.9, 7.23, 5.06], [12.08, 8.01, 10.97], [4.6, 5.36, 6.3], [7.65, 11.37, 8.96], [10.58, 11.99, 1.23], [11.94, 3.2, 2.8], [4.69, 12.99, 11.44], [9.06, 1.23, 10.54], [1.74, 10.24, 12.85], [4.19, 12.59, 2.7], [10.23, 4.32, 1.67], [9.6, 0.61, 2.59], [9.84, 0.85, 8.24], [6.26, 3.78, 11.52], [5.96, 5.02, 2.55], [10.43, 8.12, 1.22], [0.19, 8.89, 5.26], [8.78, 8.97, 12.81], [9.67, 8.86, 5.94], [5.0, 10.9, 1.29], [5.19, 1.57, 2.08], [2.11, 8.01, 6.31], [2.35, 2.41, 4.35]]}}, "density": {"method": "It's an input.", "g_per_cm3": 1.7}, "pressure": {"method": "The static pressure at that density, in r²SCAN+rVV10 by our DFT code.", "known_error": "It was within 1.5 GPa of VASP's in 19 films. It depends on the quench, and isn't a prediction of a deposited film's stress.", "gpa": 1.1}, "thermal_conductivity": {"method": "Calculated by the harmonic theory of Allen and Feldman, in r²SCAN+rVV10 without spin, by our plane-wave PAW DFT code. That relaxed the cell's atoms again at its volume, to 0.003 eV/Å, and found its force constants by perturbation theory, at 500 eV and the k-point (¼, ¼, ¼). They were interpolated to 4×4×4 wavevectors, with the long-ranged forces of the Born charges. A mode's diffusivity sums its couplings to the others by the heat flux, and we gave that sum's delta function a Gaussian's standard deviation of 1.1 meV, which is four spacings of the lower half of the modes. The modes have Bose–Einstein statistics, and the structure is frozen at every temperature. Anharmonicity, the long free paths of sound waves, any electrons' heat and a film's interfaces are left out.", "known_error": "It failed its check, and can read far too low. For 17 films of silicon nitride, silicon and carbon at room temperature, it gave a median 0.7 of the measured value, and 0.4 to 1.0 for eight in ten. It told them apart no better than one constant does. Hydrogenated silicon came out at a third of the measured value, and a bulk diamond-like carbon at under a tenth. Three carbon films read 0.8 to 1.5 at room temperature, and 0.4 to 0.9 at 100 K.", "at_300_k_w_per_m_k": 0.403, "along_x_y_and_z_at_300_k_w_per_m_k": [0.381, 0.365, 0.464], "by_temperature_w_per_m_k": {"100 K": 0.259, "150 K": 0.319, "200 K": 0.358, "250 K": 0.385, "300 K": 0.403, "400 K": 0.426, "500 K": 0.439, "600 K": 0.446}}, "dielectric_response": {"method": "Perturbation theory in r²SCAN+rVV10 by our DFT code, on a shifted 2×2×2 mesh, with the ions' part from the harmonic modes at Γ. One soft mode can dominate that part in a cell.", "known_error": "These weren't checked against measurements, and defect levels in a quenched cell's gap can inflate them. In 16 cells the electronic constant was a median 7% above that of a method in VASP, and the static one 11%. In this cell, the program warned that the k-points may be too few for this response.", "electronic_dielectric_constant": 8.05, "static_dielectric_constant": 9.98, "mean_born_charges_e": {"H": -0.52, "Si": 0.45}}, "run_times": ["r²SCAN+rVV10 relaxation, perturbation theory with a field and Allen–Feldman sums in our DFT code (147 atoms): 2,353 s on 16 vCPUs (AMD EPYC)."]}